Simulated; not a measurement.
{"formula": "C10H26IKN2O6", "space_group": "P-1", "property": "Bader charges", "method": {"name": "r²SCAN+rVV10, with Bader's analysis of the density", "program": "our DFT code", "known_error": "In our tests on over 100 crystals, our DFT code's and VASP's mean charges of an element differed by 0.01 e in the median, and by about 0.3 e at most, in perchlorates, where our DFT code's match a calculation with all the electrons."}, "notes": ["Sites are numbered by element in the order of the structure's list, and are given only where an element's atoms differ by 0.05 e or more.", "A Bader charge is not an oxidation state: in a salt it's usually smaller, and in an alloy it also counts how the atoms share the space.", "Our own script averages the atoms' charges, and gives any maximum of the density on a bond between two like atoms of a non-metal or metalloid to those atoms.", "The values leave out spin–orbit coupling.", "The remaining notes are on the crystal's structure and ground state.", "The gap in r²SCAN+rVV10 is typically 20 to 30% too narrow, by our tests.", "With spin–orbit coupling a gap in r²SCAN+rVV10 is usually too narrow, so it needn't be nearer the real one than the gap without."], "caution": "The crystal's structure or ground state is in some doubt; see the notes after the results.", "values": {"mean_charges_e": {"K": 0.9, "C": 0.53, "O": -1.28, "N": -1.04, "H": 0.16, "I": -0.73}, "charges_of_unlike_sites_e": {"C1": 0.22, "C2": 0.22, "C3": 0.21, "C4": 0.22, "C5": 1.8, "H1": 0.07, "H2": 0.11, "H3": 0.59, "H4": 0.07, "H5": 0.09, "H6": 0.08, "H7": 0.08, "H8": 0.09, "H9": 0.63, "H10": 0.09, "H11": 0.07, "H12": 0.08, "H13": 0.08}, "mean_basin_volumes_Å3": {"K": 20.2, "C": 8.0, "O": 18.2, "N": 7.3, "H": 5.3, "I": 51.8}}, "structure": {"cell": {"a": 5.646, "b": 5.546, "c": 13.739, "alpha": 84.82, "beta": 82.92, "gamma": 75.9}, "sites": [["K", "1a", 0, 0, 0], ["C", "2i", 0.2778, 0.6183, 0.7755], ["C", "2i", 0.3339, 0.3225, 0.6487], ["C", "2i", 0.3391, 0.7208, 0.2436], ["C", "2i", 0.4133, 0.3746, 0.3638], ["C", "2i", 0.4142, 0.917, 0.1683], ["O", "2i", 0.2579, 0.5121, 0.042], ["O", "2i", 0.2319, 0.0926, 0.1511], ["O", "2i", 0.3697, 0.1072, 0.869], ["N", "2i", 0.4623, 0.4598, 0.7058], ["H", "2i", 0.1503, 0.7515, 0.7323], ["H", "2i", 0.1828, 0.4988, 0.8241], ["H", "2i", 0.3511, 0.4556, 0.9811], ["H", "2i", 0.1995, 0.4593, 0.6095], ["H", "2i", 0.2106, 0.8153, 0.302], ["H", "2i", 0.2446, 0.2034, 0.7002], ["H", "2i", 0.2797, 0.4903, 0.4148], ["H", "2i", 0.2473, 0.6108, 0.2057], ["H", "2i", 0.2525, 0.3542, 0.0809], ["H", "2i", 0.3732, 0.7163, 0.8171], ["H", "2i", 0.3207, 0.2758, 0.3213], ["H", "2i", 0.4703, 0.2125, 0.5968], ["H", "2i", 0.4475, 0.7558, 0.5969], ["I", "1b", 0, 0, 0.5]], "relaxed_in": "r²SCAN+rVV10", "starting_structure": "a measured one from the Crystallography Open Database"}, "ground_state": {"method": "r²SCAN+rVV10", "program": "our DFT code", "energy_above_hull_meV_per_atom": 115, "magnetic_order": "none"}, "notes_on_the_results": {"notes": ["The remaining notes are on the crystal's structure and ground state.", "The crystal's relaxation moved far from the starting structure.", "Its volume ends 6% smaller than in the measured structure from which it began. The calculation leaves out thermal and zero-point expansion."]}, "run_times": {"this_property": ["Our DFT code, r²SCAN+rVV10 single point with Bader charges (46 atoms, 112 k-points): 28 s on 16 vCPUs (AMD EPYC)."]}}